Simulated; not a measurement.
{"material": "amorphous Sn₆₁Ga₁₈In₁₂Zn₉ oxide", "nominal_atomic_percent": {"Ga": 6.52, "In": 4.35, "O": 63.77, "Sn": 22.1, "Zn": 3.26}, "how_its_cells_were_made": "The learned potential PET-MAD-S 1.6 cooled 6 melts of about 99 atoms (starting temperature 3400 to 3600 K) at 74 to 79 K/ps, with its pressure corrected to DFT's, to 45% of their starting temperature, and then to 300 K in a few ps. VASP, in r²SCAN+rVV10 without spin, then relaxed each glass's atoms and volume at 0 K. Springs kept the hot anions from pairing. So fast a quench leaves more disorder than a real glass has, and the composition may really crystallise or unmix.", "cell": "Number 3 of 6. One cell's values scatter about the glass's.", "atoms_in_the_cell": {"Ga": 6, "In": 4, "O": 63, "Sn": 22, "Zn": 4}, "structure": {"method": "A learned potential's quench, last relaxed in r²SCAN+rVV10 by our DFT code.", "cubic_cell_side_angstrom": 10.766, "positions_angstrom": {"Ga": [[8.93, 0.35, 9.95], [5.95, 1.42, 0.5], [0.45, 9.85, 7.78], [7.61, 4.53, 2.01], [7.77, 10.12, 2.02], [2.97, 2.83, 0.82]], "In": [[7.89, 4.62, 5.55], [0.75, 8.87, 10.71], [10.18, 4.39, 0.58], [0.87, 1.93, 9.33]], "O": [[5.96, 5.49, 1.77], [2.24, 1.83, 2.15], [10.49, 8.5, 4.2], [2.87, 7.45, 6.59], [5.18, 8.61, 5.2], [1.44, 10.17, 1.44], [4.83, 1.83, 8.2], [4.23, 2.62, 4.05], [8.68, 1.58, 4.86], [3.68, 4.12, 6.45], [2.57, 8.12, 4.19], [9.33, 0.03, 2.67], [0.78, 2.71, 7.39], [1.71, 0.09, 8.62], [8.6, 4.28, 3.55], [4.86, 6.64, 7.92], [6.4, 3.2, 2.65], [10.5, 2.99, 2.27], [0.67, 0.66, 3.98], [8.56, 6.62, 4.51], [9.74, 4.46, 9.14], [0.32, 6.24, 10.66], [4.87, 3.02, 0.43], [6.54, 4.85, 9.36], [7.55, 6.14, 6.85], [4.4, 9.89, 7.39], [3.48, 5.92, 10.28], [6.55, 0.7, 2.26], [7.86, 9.85, 0.17], [5.89, 0.84, 5.5], [4.92, 0.06, 10.61], [1.37, 9.48, 6.18], [8.61, 6.08, 1.43], [9.49, 1.77, 8.74], [0.29, 5.71, 2.55], [10.38, 1.18, 0.17], [6.24, 7.42, 10.42], [7.34, 1.53, 10.04], [1.08, 7.99, 8.82], [8.25, 3.62, 0.51], [1.49, 3.24, 4.67], [1.56, 5.54, 8.05], [2.75, 1.77, 10.11], [6.18, 3.49, 5.22], [5.26, 6.08, 4.29], [8.06, 9.53, 5.12], [9.91, 3.97, 5.79], [4.65, 8.6, 2.0], [10.05, 9.75, 9.27], [9.89, 8.36, 1.23], [10.08, 0.19, 6.61], [3.38, 4.6, 1.97], [3.42, 8.86, 9.7], [10.23, 7.42, 6.88], [7.85, 3.14, 7.27], [1.5, 3.91, 0.26], [8.68, 7.04, 9.33], [7.52, 8.32, 2.42], [7.22, 8.63, 7.55], [3.41, 10.54, 3.78], [2.04, 7.69, 1.3], [1.02, 5.64, 5.15], [3.07, 1.07, 6.0]], "Sn": [[8.0, 3.32, 9.26], [4.69, 2.36, 6.32], [8.41, 7.84, 6.09], [5.17, 5.0, 0.03], [8.13, 7.8, 0.36], [1.98, 5.76, 1.02], [9.77, 10.51, 4.65], [10.65, 4.18, 3.88], [1.11, 7.58, 5.48], [1.72, 4.24, 6.49], [6.82, 1.82, 4.05], [2.81, 9.11, 2.49], [10.53, 6.31, 8.7], [9.6, 2.18, 6.74], [6.74, 6.86, 8.52], [4.89, 4.38, 3.39], [3.02, 7.21, 8.6], [3.73, 0.28, 8.96], [3.41, 9.65, 5.66], [9.57, 7.23, 2.88], [2.51, 1.58, 4.13], [0.3, 1.05, 2.0]], "Zn": [[4.61, 6.74, 5.96], [6.22, 9.89, 6.41], [4.94, 8.87, 0.13], [5.74, 7.86, 3.41]]}}, "density": {"method": "The volume that VASP's r²SCAN+rVV10 gave after the learned potential's quench.", "known_error": "It was 4% from the measured density (root mean square) in 45 oxide glasses and dense films.", "g_per_cm3": 6.33}, "thermal_conductivity": {"method": "Calculated by the harmonic theory of Allen and Feldman, in r²SCAN+rVV10 without spin, by our plane-wave PAW DFT code. That relaxed the cell's atoms again at its volume, to 0.003 eV/Å, and found its force constants by perturbation theory, at 500 eV and Γ. They were interpolated to 4×4×4 wavevectors, with the long-ranged forces of the Born charges. A mode's diffusivity sums its couplings to the others by the heat flux, and we gave that sum's delta function a Gaussian's standard deviation of 1.1 meV, which is four spacings of the lower half of the modes. The modes have Bose–Einstein statistics, and the structure is frozen at every temperature. Anharmonicity, the long free paths of sound waves, any electrons' heat and a film's interfaces are left out.", "known_error": "It usually reads low, and it failed its check on films. For about 55 bulk oxide glasses at room temperature, it gave a median 0.8 of the measured value, and 0.65 to 1.1 for eight in ten. About a quarter of those were measured as diffusivities, which we multiplied by our own heat capacities. For 19 oxide and nitride films the median was 0.8 too, but that range was 0.5 to 1.6, and it predicted the changes between one laboratory's films no better than assuming none. In–Zn and In–Ga–Zn oxides read 0.45 to 0.75, and no oxide of Hf or Zr could be checked. Other temperatures are nearly unchecked, and the cold values can be much lower still, as Si₃N₄'s was at 100 K.", "at_300_k_w_per_m_k": 0.82, "along_x_y_and_z_at_300_k_w_per_m_k": [0.777, 0.819, 0.865], "by_temperature_w_per_m_k": {"100 K": 0.443, "150 K": 0.593, "200 K": 0.697, "250 K": 0.769, "300 K": 0.82, "400 K": 0.883, "500 K": 0.918, "600 K": 0.939}}, "dielectric_response": {"method": "Perturbation theory in r²SCAN+rVV10 by our DFT code, on a shifted 2×2×2 mesh, with the ions' part from the harmonic modes at Γ. One soft mode can dominate that part in a cell.", "known_error": "These weren't themselves checked against measurements. In 356 oxide cells both constants were a median 2% above those of a method in VASP, whose static constant erred by about 25% against measured oxides. That one was 1.6 to 1.8 times too high for five of nine films with much La or Zr, and only 0.4 to 0.6 of the four highest measured constants, those of Nb₂O₅, SrTa₂O₆, LaLuO₃ and a bismuth borate.", "electronic_dielectric_constant": 4.22, "static_dielectric_constant": 14.3, "mean_born_charges_e": {"Ga": 3.1, "In": 3.35, "O": -2.07, "Sn": 4.06, "Zn": 2.25}}, "run_times": ["r²SCAN+rVV10 relaxation, perturbation theory with a field and Allen–Feldman sums in our DFT code (99 atoms): 716 s on 16 vCPUs (AMD EPYC)."]}